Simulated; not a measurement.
{"formula": "CdIn4P4Se", "space_group": "R3m", "property": "point defect", "of": {"defect": "C on P's site", "site": ["P", "3a", 0, 0, 0.2455]}, "method": {"name": "r²SCAN+rVV10 supercell at one k-point, searched from several starting structures in PBEsol, corrected for its size, and set against HSE06's band edges", "program": "VASP 6.6.1, with our DFT code for the band edges and the permittivity, and pydefect 0.10.1 for the correction", "known_error": "Twenty-four acceptors' levels were 0.26 eV from measured ones on average, and mostly too deep; formation energies were 0.5 eV off for Schottky and Frenkel pairs, nearly all in halides, and a like calculation of neutral oxygen vacancies was 0.8 eV off."}, "notes": ["Only the nearest neighbours are listed, so longer bonds may be left out."], "caution": "The crystal's structure or ground state is in some doubt; see the notes after the results.", "values": {"host_band_gap_eV": 1.25, "stable_charges": [0, -1], "transition_levels": [{"charges": "0/-1", "above_valence_band_eV": 0.06, "below_conduction_band_eV": 1.19, "kind": "shallow acceptor"}], "formation_energy_with_fermi_level_at_valence_band_top_eV": {"0": 2.75, "-1": 2.8}, "formation_energy_with_fermi_level_in_mid_gap_eV": 2.18, "growth_for_these_energies": {"favours_the_defect": "most", "chemical_potentials_from_elements_at_0_K_eV": {"C": 0.0, "P": -0.7}, "in_equilibrium_with": ["the phases into which the crystal would decompose, in its place", "elemental C", "elemental In", "solid InP from the Materials Project"]}}, "structure": {"cell": {"a": 4.178, "c": 51.618}, "sites": [["Cd", "3a", 0, 0, 0], ["In", "3a", 0, 0, 0.1957], ["In", "3a", 0, 0, 0.3977], ["In", "3a", 0, 0, 0.5945], ["In", "3a", 0, 0, 0.7967], ["P", "3a", 0, 0, 0.0484], ["P", "3a", 0, 0, 0.2455], ["P", "3a", 0, 0, 0.4475], ["P", "3a", 0, 0, 0.8464], ["Se", "3a", 0, 0, 0.645]], "relaxed_in": "r²SCAN+rVV10", "starting_structure": "a calculated one, made by putting other elements into a structure from the Materials Project or the Crystallography Open Database and relaxing it with the learned potential PET-OMat"}, "ground_state": {"method": "r²SCAN+rVV10", "program": "our DFT code", "energy_above_hull_meV_per_atom": 11, "magnetic_order": "none"}, "notes_on_the_results": {"notes": ["Charges from +1 to −1 were calculated, in a supercell of 70 atoms whose images lie 11.1 Å apart. There, at one mean-value k-point, away from Γ, VASP relaxed ten defect structures with PBEsol, and then, with r²SCAN+rVV10, the best at each charge that the defect held. A relaxation stops, often at its first step in the second functional, once it is predicted to gain under 4 meV more in the first or 8 meV in the second, and that gain is counted. One that runs out of steps may have up to 50 meV left. The size correction (after Kumagai and Oba) uses a static permittivity of 12.1 to 12.2 by axis. Of three sites it is on the one that is lowest at a charge of −1, by 0.22 and 0.65 eV in PBEsol. Its other charges were started only there, and on another site its levels may differ. Of the four sites that P has, only three were calculated.", "Aligned by the mean electrostatic potential, HSE06's valence-band top lies 0.22 eV below r²SCAN+rVV10's, and its conduction-band bottom 0.13 eV above r²SCAN+rVV10's, whose gap is 0.90 eV with the supercell's settings. Unless it is said below, a deep level stays put while those edges move, so its depth changes by that edge's shift.", "The level (0/−1) is shallow: no deeper state of its hole was found by a search that began in PBEsol, and a hydrogen-like model with a calculated band mass of 0.61 free-electron masses binds it by roughly 0.056 eV.", "At a charge of −1, it has 4 In at 2.21 to 2.24 Å, where P had 4 In at 2.55 Å.", "These energies put the crystal 11 meV per atom above its competing phases of other formulas, which is within the functional's error, so it is taken as level with them, which narrows the chemical potentials' range or fixes them.", "The remaining notes are on the crystal's structure and ground state.", "At its size, the gap in r²SCAN+rVV10 is typically 20 to 40% too narrow, by our tests, and can be under half the real one."]}, "run_times": {"this_property": ["Our DFT code, r²SCAN single point, 2 runs (10 atoms): 10 s (49 k-points) and 15 s (196 k-points) on 4 vCPUs.", "Our DFT code, r²SCAN single point with band energies, 2 runs (10 atoms, 121 k-points): 14 s (bands at 3 k-points) and 24 s (bands at 72 k-points) on 4 vCPUs (AMD EPYC).", "Our DFT code, HSE06 single point with band energies (10 atoms, 100 k-points, bands at 1 k-point): 2.1 min on 16 vCPUs (AMD EPYC).", "Our DFT code, r²SCAN single point with band energies (10 atoms, 100 k-points, bands at 4 k-points): 13 s on 4 vCPUs (AMD EPYC).", "Our DFT code, r²SCAN DFPT Γ-point phonons, permittivity and Born charges with their ground state (10 atoms, 121 k-points, 484-point k-mesh for the density and further k-points of its own for the field's response): 2.1 min on 16 vCPUs (AMD EPYC).", "pydefect, finite-size charge corrections, 9 runs: 2 to 4 s each on 4 vCPUs (AMD EPYC), summing to 23 s.", "Its runs, timed or not, include those on the perfect crystal, and any on an element, but not those behind its hull of competing phases."]}}